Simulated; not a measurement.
{"formula": "Cu2SiTe4", "space_group": "I-42m", "property": "optical response and colour of a metal", "method": {"name": "r²SCAN+rVV10", "program": "dft", "known_error": "In our tests on 21 metals, its reflectance near 633 nm missed the measured one by 4 percentage points in the median, but by 19 to 28 in copper, TiN and AuAl₂, and in an earlier test by 38 in VN."}, "notes": ["The spectrum is that of independent particles, without local fields or spin–orbit coupling. The free electrons' damping isn't calculated, but taken as 0.1 eV. The transitions between bands are smeared by 0.1 eV, and their lifetimes, which would smooth peaks and dips, are left out.", "A reflectance is a flat surface's at normal incidence, and the colour is that of its mirror reflection in daylight. They and ε are means over polarisations. The film is free-standing and has that mean ε, and the sunlight is AM1.5G. The sphere is far smaller than the wavelength, and a value for a range is a mean over photon energy. The dip is the lowest clear local minimum from 390 to 750 nm, and its place is only rough.", "r²SCAN+rVV10 puts the filled d bands of Cu too high, so any transitions from them begin too low, in a true metal by some tenths of an eV.", "The lowest plasmon is taken as the first energy at which ε₁ rises through zero with an ε₂ under 2, or under 5 if that zero is sharp. The strongest peak of energy loss can lie far higher. Over 8 eV ε₁ often grazes zero, so the plasmon can be many eV wide, and another zero could have counted. Its energy hasn't been tested against measurement."], "structure": {"cell": {"a": 5.863, "c": 10.984}, "sites": [["Cu", "4d", 0, 0.5, 0.25], ["Si", "2a", 0, 0, 0], ["Te", "8i", 0.2381, 0.2381, 0.3803]], "relaxed_in": "r²SCAN+rVV10", "starting_structure": "a calculated one from the Alexandria database"}, "values": {"unscreened_plasma_energy_of_free_electrons_eV": 3.32, "least_unscreened_plasma_energy_over_polarisations_eV": 3.07, "polarisation_of_plasmon_and_onset": "along c", "lowest_plasmon_eV": 16.13, "interband_onset_eV": null, "reflectance_percent": {"450 nm": 20, "550 nm": 18, "633 nm": 13, "650 nm": 13}, "permittivity_at_633_nm": {"ε1": 2.2, "ε2": 2.4}, "dip_in_reflectance": {"wavelength_nm": 640, "reflectance_percent": 13}, "interband_ε2": {"0.5 eV": 58, "0.75 eV": 24, "1 eV": 14, "1.25 eV": 6.3, "1.5 eV": 2.5, "2 eV": 2.3, "3 eV": 3.3, "5 eV": 9.5}, "colour_CIELAB": {"L*": 49, "a*": -6, "b*": -7, "C*": 9}, "sunlight_absorbed_by_an_opaque_piece_percent": 56, "daylight_through_a_10_nm_film_percent": 72, "width_of_hyperbolic_range_eV": 0.0, "absorption_of_a_small_sphere_in_water_um2_per_um3": {"400 to 700 nm": 11, "700 to 1350 nm": 23}, "mean_interband_ε2_from_800_to_2500_nm": 18}, "ground_state": {"method": "r²SCAN+rVV10", "program": "dft", "energy_above_hull_meV_per_atom": 48, "magnetic_order": "none"}, "notes_on_the_results": {"notes": ["The free electrons' plasma energy is 3.32 eV (3.1 across c and 3.8 along c). The plasmon is given for light polarised along c, where the crystal conducts best. That polarisation's ε₁ first rises through zero at 1.78 eV, but with an ε₂ of 2.0 that is too damped to count as a plasmon. With such a loss a zero counts only if its width is under a fifth of its energy, and this one's width is 0.36 eV. The lowest zero that is sharp, or has little loss, is the plasmon at 16.13 eV. By axis, the lowest plasmons are: 1.73 eV across c and none under 8 eV (a zero at 1.78 eV is too damped) along c.", "Up to 8 eV, the mean ε₂ of the transitions between bands has local peaks of 3.4 at 2.4 eV and 13 at 4.2 eV. For light polarised along c, the ε₂ of the transitions between bands is already over 1 at 0.3 eV, the lowest energy that is looked at, so no onset is given. A clear window, in which it stays under 1 just above the plasmon, is looked for only where the plasmon lies under 5 eV.", "At 633 nm, depending on the polarisation, it reflects 15% across c and 8% along c, a contrast of 7 points.", "Between 0.5 and 5 eV, a small sphere of it in water absorbs with its most prominent peak at 1.56 eV, where its cross-section for each volume is 69 μm² per μm³ and ε is −3.4 + 2.4i for the polarisation that absorbs most. The sphere's plasmon needs ε₁ near −3.5 and a small ε₂.", "From 6.03 eV to 6.78 eV, ε₁ is negative for one polarisation and positive for another, and that is the widest of several such stretches. But to count as hyperbolic it has to be larger in size than ε₂ in both, and no such range is 0.05 eV wide. Within that stretch it comes nearest at 6.28 eV, where ε is −1.2 + 7.1i across c and 0.86 + 6.1i along c.", "The remaining notes are on the crystal's structure and ground state.", "Spin–orbit coupling takes the ground state's density of states at the Fermi level from 0.59 to 0.46 per eV per atom."]}, "run_times": {"this_property": ["r²SCAN+rVV10 single point with independent-particle optics (7 atoms, 392 k-points, 196-point k-mesh for the optics, 107 bands, k·p interpolation between the k-points): 64 s on 4 vCPUs (AMD EPYC)."]}}